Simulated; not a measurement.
{"formula": "K4I3Cl", "space_group": "Cmmm", "property": "electric field gradients and quadrupole couplings", "method": {"name": "r²SCAN+rVV10", "program": "dft", "known_error": "In our tests on 74 crystals, 83 quadrupole couplings of various elements lay typically 10% from the measured ones, and within 25% four times in five, though small ones can be far off."}, "notes": ["The gradients are for atoms at rest. Vzz is the tensor's principal value of largest size. A coupling is the size of eQVzz/h, for the isotope's tabulated quadrupole moment Q (Stone, IAEA, INDC(NDS)-0833, 2021). A site's number counts its element's sites in the structure's order.", "Spin–orbit coupling is left out, which can move the gradients at and beside I. In our tests it moved some heavy elements' by next to nothing, and Bi's in Bi₂Se₃ by over half.", "The remaining notes are on the crystal's structure and ground state.", "The gap of a halide in r²SCAN+rVV10 is typically 25 to 35% too narrow, by our tests.", "With spin–orbit coupling a gap in r²SCAN+rVV10 is usually too narrow, so it needn't be nearer the real one than the gap without."], "caution": "Some of these results are doubtful; see the notes after them.", "values": {"sites": {"K1": {"Vzz_1e21_V_per_m2": -0.36, "asymmetry": 0.38, "isotope": "39K", "quadrupole_coupling_size_MHz": 0.52, "highest_NQR_line_MHz": 0.266}, "K2": {"Vzz_1e21_V_per_m2": 0.32, "asymmetry": 0.18, "isotope": "39K", "quadrupole_coupling_size_MHz": 0.465, "highest_NQR_line_MHz": 0.234}, "I1": {"Vzz_1e21_V_per_m2": 2.68, "asymmetry": 0.94, "isotope": "127I", "quadrupole_coupling_size_MHz": 44.6, "highest_NQR_line_MHz": 11.9}, "I2": {"Vzz_1e21_V_per_m2": 3.65, "asymmetry": 0.85, "isotope": "127I", "quadrupole_coupling_size_MHz": 60.7, "highest_NQR_line_MHz": 16.5}, "Cl": {"Vzz_1e21_V_per_m2": 0.69, "asymmetry": 0.81, "Vzz_axis": "along c", "isotope": "35Cl", "quadrupole_coupling_size_MHz": 1.36, "highest_NQR_line_MHz": 0.748}}}, "structure": {"cell": {"a": 9.673, "b": 13.651, "c": 4.823}, "sites": [["K", "4g", 0.2306, 0, 0], ["K", "4j", 0, 0.2387, 0.5], ["I", "2c", 0.5, 0, 0.5], ["I", "4e", 0.25, 0.25, 0], ["Cl", "2d", 0, 0, 0.5]], "relaxed_in": "r²SCAN+rVV10", "starting_structure": "a calculated one from the Alexandria database"}, "ground_state": {"method": "r²SCAN+rVV10", "program": "dft", "energy_above_hull_meV_per_atom": 22, "magnetic_order": "none"}, "notes_on_the_results": {"notes": ["By Löwdin's projections, Cl's p orbital along the axis of Vzz holds 1.93 electrons, and the two across it 1.94 each on average. These counts move charge from anions to cations, so they compare only between sites with like neighbours, and to about 0.03 electron. In our tests an imbalance of under 0.2 electron followed the gradient poorly.", "Where the asymmetry is near 1, Vzz's sign and axis say little."]}, "run_times": {"this_property": ["r²SCAN+rVV10 single point with electric field gradients (8 atoms, 120 k-points): 18 s on 4 vCPUs (Intel Xeon).", "r²SCAN+rVV10 single point (8 atoms, 120 k-points): 23 s on 4 vCPUs (Intel Xeon).", "Together these used 2.7 vCPU-minutes."]}}